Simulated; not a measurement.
{"formula": "In5Sn2Bi5", "space_group": "C2/m", "property": "vacancy", "of": {"defect": "Bi vacancy", "charge": 0}, "method": {"name": "r²SCAN+rVV10 supercell, relaxed in a fixed cell", "program": "dft", "known_error": "In 25 pure metals the vacancy's energy was 0.3 eV from the measured one on average and up to 1.1 eV off; no alloy or metallic compound was checked, and of magnetic compounds only two oxides, whose O vacancies were 0.3 and 0.9 eV too high."}, "notes": ["An element's sites are numbered in the order in which the structure lists them.", "The values leave out spin–orbit coupling."], "caution": "The crystal's structure or ground state is in some doubt; see the notes after the results.", "structure": {"cell": {"a": 11.89, "b": 5.439, "c": 11.631, "beta": 113.09}, "sites": [["In", "2a", 0, 0, 0], ["In", "4i", 0.221, 0, 0.5503], ["In", "4i", 0.2405, 0, 0.2593], ["Sn", "4i", 0.464, 0, 0.7963], ["Bi", "2d", 0, 0.5, 0.5], ["Bi", "4i", 0.028, 0, 0.6965], ["Bi", "4i", 0.2972, 0, 0.9499]], "relaxed_in": "r²SCAN+rVV10", "starting_structure": "a calculated one from the Alexandria database"}, "values": {"formation_energy_with_its_atom_put_in_its_element_eV": null, "element_as": null, "change_of_net_moment_muB": null}, "ground_state": {"method": "r²SCAN+rVV10", "program": "dft", "energy_above_hull_meV_per_atom": 120, "magnetic_order": "none"}, "notes_on_the_results": {"notes": ["Its energy isn't settled. Of the 30 atoms over 5.4 Å away, it moves 11 by more than the 0.5 Å that is allowed. The largest such move is In's 2.49 Å, so the supercell may be too small for it, or the crystal unstable. The crystal itself has a lower form, into which the defect lets it relax. With the atom put back, the supercell of 48 atoms relaxes to 25 meV per atom under the crystal, or 1.19 eV in all. There In has moved furthest, by 2.38 Å, and to within 0.1 Å the space group is Pm. In a supercell of 48 atoms that repeats every 10.9 Å, the calculation gave 0.16 eV for the vacancy on Bi3, against rhombohedral Bi (space group R-3m). The vacancy is set against the supercell relaxed without it, which lies 1.19 eV under the undistorted crystal. A lone vacancy's energy in this crystal may be very different, so nothing here counts as a value. A learned potential (PET-OMat) gave DFT its first guess.", "The remaining notes are on the crystal's structure and ground state.", "Started from a learned potential's guess instead, DFT relaxes the crystal into another form, with space group C2/m and 29.80 Å³ per atom, which is 14 meV per atom lower, and which the energy above the hull doesn't count."]}, "run_times": {"this_property": ["The learned potential PET-OMat, relaxations of a supercell with a vacancy (47 atoms, 3 defect positions): 2.9 min on 16 vCPUs (AMD EPYC).", "r²SCAN+rVV10 relaxation in a fixed cell, 8 runs (16 k-points): from 60 s (47 atoms, 8 steps) to 3.9 min (47 atoms, 18 steps) on 16 vCPUs, summing to 21 min.", "r²SCAN+rVV10 single point (12 atoms, 480 k-points): 4 s on one H100 GPU.", "r²SCAN+rVV10 single point (12 atoms, 64 k-points): 23 s on 4 vCPUs (Intel Xeon Platinum 8488C).", "r²SCAN+rVV10 single point, 6 runs: from 28 s (47 atoms, 16 k-points) to 2.9 min (48 atoms, 120 k-points) on 16 vCPUs (AMD EPYC), summing to 9.4 min.", "Together these used 8.8 vCPU-hours and 4 s of an H100.", "Its runs, timed or not, include those on the perfect crystal, but not any shared ones behind its element's energy."]}}